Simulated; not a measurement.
{"formula": "MgIn2Te4", "space_group": "I-4", "property": "dielectric response", "method": {"name": "r²SCAN perturbation theory for the field, and r²SCAN+rVV10 finite displacements for the vibrations, at 0 K", "program": "dft", "known_error": "In our tests against measurements, in r²SCAN, electronic permittivities of main-group and closed-shell compounds were typically 4% too high (65 crystals), and static ones under 20 were 4% off (85, mostly measured at room temperature)."}, "notes": ["The indices and the reflectance, at normal incidence, hold well below the gap and above the vibrations, and the polarisability is by Clausius and Mossotti's relation. A single permittivity is a mean over directions, and the single index and the reflectance follow from the mean electronic permittivity. The principal indices are listed lowest first, and the birefringence is their spread.", "Tensors have x along a and y in the plane of a and b, and a Born tensor is that of the atom at its site's listed position, with a row for each direction of the field. An element's sites are numbered in the structure's order.", "The listed frequencies are harmonic, at Γ and transverse, with each degenerate set given once. Stability away from Γ wasn't calculated.", "The static permittivity is for a cell that keeps its shape, so it leaves out any part from a piezoelectric strain.", "The values leave out spin–orbit coupling.", "The remaining notes are on the crystal's structure and ground state.", "The gap in r²SCAN+rVV10 is typically 20 to 30% too narrow, by our tests.", "With spin–orbit coupling a gap in r²SCAN+rVV10 is usually too narrow, so it needn't be nearer the real one than the gap without."], "structure": {"cell": {"a": 6.28, "c": 12.486}, "sites": [["Mg", "2a", 0, 0, 0], ["In", "2b", 0, 0, 0.5], ["In", "2c", 0, 0.5, 0.25], ["Te", "8g", 0.2273, 0.273, 0.6359]], "relaxed_in": "r²SCAN+rVV10", "starting_structure": "a calculated one from the Materials Project"}, "values": {"static_permittivity": 10.3, "electronic_permittivity": 7.54, "ionic_permittivity": 2.77, "refractive_index": 2.75, "principal_refractive_indices": [2.736, 2.736, 2.765], "birefringence": 0.029, "reflectance_below_the_gap": 0.217, "electronic_polarisability_Å3_per_formula_unit": 40.3, "static_permittivity_tensor": [[10.0, 0, 0], [0, 10.0, 0], [0, 0, 10.9]], "electronic_permittivity_tensor": [[7.49, 0, 0], [0, 7.49, 0], [0, 0, 7.65]], "born_charges_e": [{"site": "Mg", "mean": 1.97, "tensor": [[2.05, -0.47, 0], [0.47, 2.05, 0], [0, 0, 1.81]]}, {"site": "In1", "mean": 2.68, "tensor": [[2.57, 0.62, 0], [-0.62, 2.57, 0], [0, 0, 2.91]]}, {"site": "In2", "mean": 2.7, "tensor": [[2.61, -0.44, 0], [0.44, 2.61, 0], [0, 0, 2.88]]}, {"site": "Te", "mean": -1.84, "tensor": [[-1.97, -0.26, -0.46], [-0.41, -1.64, 0.47], [-0.41, 0.36, -1.9]]}], "infrared_active_frequencies_cm-1": [50, 65, 65, 75, 151, 162, 169, 175, 236, 262], "permittivity_that_each_adds": [0.11, 0.18, 0.11, 0.18, 0.39, 0.69, 0.28, 0.14, 0.52, 0.17], "other_optical_frequencies_cm-1": [95, 123, 133], "highest_polar_longitudinal_frequency_cm-1": 272}, "ground_state": {"method": "r²SCAN+rVV10", "program": "dft", "energy_above_hull_meV_per_atom": 0, "magnetic_order": "none"}, "notes_on_the_results": {"notes": ["Of the 2.77 that the ions add to the mean permittivity, 0.69 comes from the vibration at 162 cm⁻¹ (kinetic energy 53% In and 47% Te), 0.52 from that at 236 cm⁻¹ (89% Mg and 11% Te) and 0.39 from that at 151 cm⁻¹ (55% Te and 45% In). The lowest vibration that adds 0.1 or more is at 50 cm⁻¹ (64% Te and 33% In), and adds 0.11. The polar vibrations' mean frequency, weighted by what each adds and taken over inverse squares, is 114 cm⁻¹.", "The lowest optical vibration's kinetic energy is 64% Te and 33% In, and the highest one's 87% Mg and 11% Te."]}, "run_times": {"this_property": ["r²SCAN+rVV10 finite-difference Γ-point phonons with their ground state (7 atoms, 75 k-points): 4.1 min on 4 vCPUs (Intel Xeon).", "r²SCAN DFPT permittivity and Born charges with their ground state (7 atoms, 75 k-points, 7×7×7 k-mesh for the density and further k-points of its own for the field's response): 1.9 min on 4 vCPUs (AMD EPYC 9R45).", "Together these used 24 vCPU-minutes."]}}